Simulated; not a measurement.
{"formula": "Ba3Au3Sn8", "space_group": "C2/m", "property": "plasma frequency and Fermi velocity", "method": {"name": "r²SCAN", "program": "The DFT code and BoltzTraP2 26.3.1", "known_error": "In our tests on 28 metals, its plasma frequencies missed the measured ones by 13% in the median and were mostly too high, most of all in the magnets Fe and FeSn, at 1.7 and 2.6 times the measured."}, "notes": ["BoltzTraP2 interpolated the bands from 1016 irreducible k-points. The sums over the Fermi surface are at 300 K, without spin–orbit coupling. The plasma frequency is Drude's, unscreened. All electrons are taken to have one mean free path λ, which isn't calculated. Correlations that make electrons heavier are left out."], "structure": {"cell": {"a": 18.568, "b": 4.622, "c": 10.679, "beta": 114.27}, "sites": [["Ba", "2a", 0, 0, 0], ["Ba", "4i", 0.2789, 0, 0.3088], ["Au", "2c", 0, 0, 0.5], ["Au", "4i", 0.3329, 0, 0.9482], ["Sn", "4i", 0.1242, 0, 0.4291], ["Sn", "4i", 0.1744, 0, 0.9128], ["Sn", "4i", 0.388, 0, 0.7458], ["Sn", "4i", 0.4644, 0, 0.2937]], "relaxed_in": "r²SCAN", "starting_structure": "a calculated one from the Alexandria database"}, "values": {"plasma_frequency_eV": 2.62, "rms_fermi_velocity_1e5_m_per_s": 5.18, "resistivity_times_mean_free_path_1e-16_ohm_m2": 39.7, "lowest_plasma_frequency_eV": 1.94, "highest_plasma_frequency_eV": 3.4, "resistivity_times_mean_free_path_along_best_axis_1e-16_ohm_m2": 25.3, "resistivity_times_mean_free_path_along_worst_axis_1e-16_ohm_m2": 67.3}, "ground_state": {"method": "r²SCAN", "program": "dft", "energy_above_hull_meV_per_atom": 96, "magnetic_order": "none"}, "notes_on_the_results": {"notes": ["The plasma frequency is 3.40 eV along b, 2.28 normal to the bc plane and 1.94 along c, with a root mean square of 2.62. On their own k-mesh, these sums have 0.29 states per eV and atom at the Fermi level.", "The resistivity times λ is 25.3 × 10⁻¹⁶ Ω m² along b, 47.3 at 5° from the normal to the bc plane and 67.3 at 5° from c, with a harmonic mean of 39.7."]}, "run_times": {"this_property": ["r²SCAN single point with band energies, 7 runs (14 atoms, 108 k-points): from 17 s (bands at 58 k-points) to 94 s (bands at 1,016 k-points) on 16 vCPUs, summing to 5.2 min.", "BoltzTraP2, band interpolation and Boltzmann transport, 4 runs (14 atoms): from 2 s (6 bands, 58 irreducible k-points) to 5 s (7 bands, 1,016 irreducible k-points) on 4 vCPUs (AMD EPYC), summing to 11 s.", "Together these used 84 vCPU-minutes."]}}